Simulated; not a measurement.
{"formula": "Cd3ZnCl8", "space_group": "R-3m", "property": "relaxed structure and formation energy", "method": {"name": "r²SCAN+rVV10", "program": "dft", "known_error": "On layered crystals in our tests, it missed measured formation enthalpies by 0.08 eV per atom and volumes by 1.9% on average. Its competing phases and elements may have used any of our builds. Put on one zero, their energies agreed within 0.13 meV per atom in nine of ten, but about one magnetic run in fifty ended in another state."}, "notes": ["A learned potential took the relaxation's first steps, and DFT finished it. No distortion of lower symmetry was looked for, except any that an order of spins or orbitals brings, so the crystal may be unstable against one.", "The hull is built from a list of measured and predicted phases of these elements, in the same method. Most of those were relaxed by a learned potential and then loosely by DFT, which in a few left the potential's cell as it was.", "A label such as Cl1 counts that element's sites, in the structure's order.", "The formation energy is relative to hcp Cd, hcp Zn and Cl₂ molecules.", "Our list of phases has no other structure of this formula, so none was compared.", "The gap of a halide in r²SCAN+rVV10 is typically 25 to 35% too narrow, by our tests."], "values": {"formation_energy_eV_per_atom": -1.415, "energy_above_hull_meV_per_atom": 13, "cohesive_energy_eV_per_atom": 2.76, "band_gap_eV": 4.23, "gap_is_direct": true, "least_direct_gap_eV": 4.23, "density_g_per_cm3": 3.99, "volume_Å3_per_atom": 23.8, "magnetic_order": "none", "dimensions_of_bonding": 2, "is_polar": false, "nearest_neighbours_Å": {"Zn–Cl": 2.49, "Cd–Cl": 2.61}, "neighbours": {"Cd": "6 Cl (2 at 2.61 and 4 at 2.64 Å) [CdCl₆ octahedron, angles 82 to 98°]", "Zn": "6 Cl at 2.49 Å [ZnCl₆ octahedron]", "Cl1": "3 Cd at 2.61 Å", "Cl2": "1 Zn at 2.49 Å and 2 Cd at 2.64 Å"}, "shortest_distances_of_other_pairs_Å": {"Cd–Cd": 3.76, "Cd–Zn": 3.76}, "lowest_mixture_of_other_formulas": [{"formula": "CdCl2", "space_group": "R-3m", "share_of_atoms": 0.75, "formation_energy_eV_per_atom": -1.429, "structure_is_from": "the Materials Project"}, {"formula": "ZnCl2", "space_group": "P4_2/nmc", "share_of_atoms": 0.25, "formation_energy_eV_per_atom": -1.424, "structure_is_from": "the Materials Project"}], "energy_above_that_mixture_meV_per_atom": 13}, "structure": {"cell": {"a": 7.523, "c": 17.482}, "sites": [["Cd", "9d", 0.5, 0, 0.5], ["Zn", "3b", 0, 0, 0.5], ["Cl", "6c", 0, 0, 0.2495], ["Cl", "18h", 0.1576, 0.8424, 0.5803]], "relaxed_in": "r²SCAN+rVV10", "before_relaxation": {"source": "a calculated one from the Alexandria database", "space_group": "R-3m", "cell": {"a": 7.653, "c": 19.164}, "sites": [["Cd", "9d", 0.5, 0, 0.5], ["Zn", "3b", 0, 0, 0.5], ["Cl", "6c", 0, 0, 0.243], ["Cl", "18h", 0.1576, 0.8424, 0.5737]]}}, "notes_on_the_results": {"notes": ["Through its 6 Cl, Cd shares edges with 4 Cd and 2 Zn. Through its 6 Cl, Zn shares edges with 6 Cd.", "The strongest bonds, judged by their lengths, form layers, and the shortest contact between those is Cl–Cl at 3.61 Å.", "No moments survive from a start with parallel spins.", "The band gap is direct, at Γ."]}, "run_times": {"relaxation_and_ground_state": ["The learned potential PET-MAD, first guess at the structure, which DFT may not use (12 atoms): 18 s on 4 vCPUs (AMD EPYC).", "r²SCAN+rVV10 single point (12 atoms, 3×3×3 k-mesh, spin-polarised): 12 s on 4 vCPUs (Intel Xeon).", "r²SCAN+rVV10 relaxation (12 atoms, 3×3×3 k-mesh, 6 steps): 16 s on 4 vCPUs (Intel Xeon).", "r²SCAN+rVV10 relaxation (12 atoms, 5×5×5 k-mesh, 2 steps): 6 s on 16 vCPUs (Intel Xeon).", "r²SCAN+rVV10 single point with band energies, 2 runs (12 atoms, 50 k-points): 14 s (bands at 18 k-points) and 17 s (bands at 32 k-points) on 4 vCPUs (Intel Xeon).", "Together these used 6.7 vCPU-minutes."]}}